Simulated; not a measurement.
{"formula": "ZrPtCuIn", "space_group": "F-43m", "property": "Bader charges", "method": {"name": "r²SCAN, with Bader's analysis of the density", "program": "our DFT code", "known_error": "In our tests on over 100 crystals, our DFT code's and VASP's mean charges of an element differed by 0.01 e in the median, and by about 0.3 e at most, in perchlorates, where our DFT code's match a calculation with all the electrons."}, "notes": ["A Bader charge is not an oxidation state: in a salt it's usually smaller, and in an alloy it also counts how the atoms share the space.", "Our own script averages the atoms' charges, and gives any maximum of the density on a bond between two like atoms of a non-metal or metalloid to those atoms.", "Electrons between the atoms, as in an electride, count as an atom's unless the density has a maximum there.", "The values leave out spin–orbit coupling."], "values": {"mean_charges_e": {"Zr": 1.66, "Pt": -1.66, "Cu": -0.35, "In": 0.35}, "mean_basin_volumes_Å3": {"Zr": 13.6, "Pt": 23.4, "Cu": 14.8, "In": 17.1}}, "structure": {"cell": {"a": 6.509}, "sites": [["Zr", "4a", 0, 0, 0], ["Pt", "4c", 0.25, 0.25, 0.25], ["Cu", "4d", 0.75, 0.75, 0.75], ["In", "4b", 0.5, 0.5, 0.5]], "relaxed_in": "r²SCAN", "starting_structure": "a calculated one from the Open Quantum Materials Database"}, "ground_state": {"method": "r²SCAN", "program": "our DFT code", "energy_above_hull_meV_per_atom": 35, "magnetic_order": "none"}, "run_times": {"this_property": ["Our DFT code, r²SCAN single point with Bader charges (4 atoms, 15×15×15 k-mesh): 14 s on 4 vCPUs (AMD EPYC)."]}}